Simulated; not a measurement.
{"formula": "MoN2", "space_group": "P6_3/mmc", "property": "elastic stiffness", "method": {"name": "r²SCAN, from the stresses under strains of about 1% with the atoms relaxed, at 0 K", "program": "dft", "known_error": "In our tests of r²SCAN on semiconductors and insulators without moments, the bulk modulus was typically 6% from the measured one (167 crystals), and the shear modulus 4%, mostly too high (57)."}, "notes": ["The constants are the independent ones, in Voigt's notation, with x along a and y in the plane of a and b.", "The first three moduli are a polycrystal's, as Hill's means of Reuss's and Voigt's bounds, and they give the sound speeds and the Debye temperature. The hydrostatic bulk modulus is a single crystal's, in the limit of zero pressure. The minimum conductivity is Cahill's estimate of what vibrations alone would carry in the same solid fully disordered, at high temperature, and isn't the crystal's.", "An elastically stable crystal can still have unstable vibrations.", "The remaining notes are on the crystal's structure and ground state.", "The gap in r²SCAN is typically 20 to 30% too narrow, by our tests."], "structure": {"cell": {"a": 2.912, "c": 7.715}, "sites": [["Mo", "2c", "1/3", "2/3", 0.25], ["N", "4e", 0, 0, 0.0893]], "relaxed_in": "r²SCAN", "starting_structure": "a calculated one from the Open Quantum Materials Database"}, "values": {"bulk_modulus_GPa": 349, "shear_modulus_GPa": 217, "young_modulus_GPa": 539, "poisson_ratio": 0.24, "elastically_stable": true, "elastic_constants_GPa": {"C11": 544, "C12": 189, "C13": 196, "C33": 1002, "C44": 218}, "density_g_per_cm3": 7.27, "hydrostatic_bulk_modulus_GPa": 337, "bulk_modulus_bounds_GPa": [337, 361], "shear_modulus_bounds_GPa": [211, 223], "universal_anisotropy_index": 0.37, "bulk_over_shear_modulus": 1.61, "young_moduli_along_x_y_z_GPa": [461, 461, 897], "linear_compressibilities_along_x_y_z_per_TPa": [1.23, 1.23, 0.52], "longitudinal_sound_speed_km_per_s": 9.37, "transverse_sound_speed_km_per_s": 5.46, "mean_sound_speed_km_per_s": 6.06, "debye_temperature_K": 854, "minimum_lattice_thermal_conductivity_W_per_m_K": 2.5}, "measured": ["Measured on MoN2 (3-layer polytype, R3m): bulk modulus 77 GPa (powder, 300 K, synchrotron XRD in diamond-anvil cell)."], "ground_state": {"method": "r²SCAN", "program": "dft", "energy_above_hull_meV_per_atom": 32, "magnetic_order": "none"}, "run_times": {"this_property": ["r²SCAN relaxation in a fixed cell for the elastic constants, 4 runs (6 atoms, 400 k-points): from 5 s (3 steps) to 14 s (4 steps) on 4 vCPUs (AMD EPYC), summing to 38 s."]}}